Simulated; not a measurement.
{"formula": "Ca2LaFe2GaO8", "space_group": "Pm", "property": "spontaneous polarisation and its reversal", "method": {"name": "r²SCAN+U (U = 2.5 eV on Fe), by the Berry phase along a path from a relaxed non-polar structure, at 0 K", "program": "The DFT code, with our own scripts for that structure, the path, the branch and the barrier", "known_error": "The error of these figures isn't known, since our tests against measurement counted no such run."}, "notes": ["Of three far references that were found, DFT was given only the two that a learned potential, PET-OMat, chose after relaxing each itself. No value here is the potential's.", "References were sought only in the cell of the crystal's magnetic order. An antipolar order that needs a larger cell wasn't tried, and could lie far lower, even below the crystal.", "The search can miss a real ferroelectric, as in our tests it did NaNO₂, which reverses by turning its groups.", "The remaining notes are on the crystal's structure and ground state.", "In our tests on oxides, the gap in r²SCAN with a U missed measured ones by 0.5 eV on average, and was about as often too wide as too narrow.", "r²SCAN+U can choose the wrong magnetic order, or give one to a crystal that really has none."], "caution": "Some of these results are doubtful; see the notes after them.", "structure": {"cell": {"a": 5.479, "b": 11.224, "c": 5.566, "beta": 90.05}, "sites": [["Ca", "2c", 0, 0.3144, 0], ["Ca", "2c", 0.5004, 0.3147, 0.455], ["La", "1a", 0.0538, 0, 0.9831], ["La", "1a", 0.5524, 0, 0.4699], ["Fe", "1b", 0.4763, 0.5, 0.9132], ["Fe", "1b", 0.9761, 0.5, 0.5423], ["Fe", "2c", 0.03, 0.177, 0.4871], ["Ga", "2c", 0.5304, 0.1757, 0.9699], ["O", "1a", 0.0254, 0, 0.5451], ["O", "1a", 0.5231, 0, 0.9033], ["O", "1b", 0.1323, 0.5, 0.8503], ["O", "1b", 0.6317, 0.5, 0.6048], ["O", "2c", 0.063, 0.3574, 0.4005], ["O", "2c", 0.2563, 0.2006, 0.7576], ["O", "2c", 0.3053, 0.1497, 0.2449], ["O", "2c", 0.5632, 0.3563, 0.0548], ["O", "2c", 0.7522, 0.2001, 0.7021], ["O", "2c", 0.801, 0.1494, 0.2027]], "relaxed_in": "r²SCAN+U (U = 2.5 eV on Fe)", "starting_structure": "a calculated one from the Materials Project"}, "values": {"spontaneous_polarisation_μC_per_cm2": null, "switching_barrier_upper_bound_meV_per_atom": null, "polar_well_depth_upper_bound_meV_per_atom": null, "ideal_switching_field_upper_bound_MV_per_cm": null}, "ground_state": {"method": "r²SCAN+U", "program": "dft", "energy_above_hull_meV_per_atom": 23, "magnetic_order": "antiferromagnetic"}, "notes_on_the_results": {"notes": ["This run failed a check, so its figures are only in these notes, as calculated, and aren't given as values. The route that was found is so long and so high that it says little of the crystal's own polarisation.", "The polarisation came out as 19.6 μC/cm², along [−0.92 0 1]. The polarisation is the change from the reference, a non-polar structure halfway to the reversed crystal, on the one branch that the Berry phase follows over 12 points of a path from there to the crystal, which are interpolated and not relaxed. It is the charge that this route carries, and one that moves other atoms, or turns whole molecules, can give another size or the opposite sign.", "Relaxed with its symmetry held, the reference has space group P-1, and came out 198 meV per atom above the crystal.", "With its own axes and origin, it has a = 5.51 Å, b = 5.69 Å, c = 11.287 Å, alpha = 95.8°, beta = 95.67° and gamma = 97.46°, with Ca at 2i (0.07, 0.1704, 0.3175), Ca at 2i (0.3636, 0.4307, 0.6458), La at 1a (0, 0, 0), La at 1e (0.5, 0.5, 0), Fe at 2i (0.0499, 0.5975, 0.2004), Fe at 2i (0.2712, 0.8518, 0.4499), Ga at 2i (0.4725, 0.9547, 0.8277), O at 1b (0, 0, 0.5), O at 1d (0.5, 0, 0), O at 2i (0.0706, 0.5644, 0.3759), O at 2i (0.1687, 0.6715, 0.062), O at 2i (0.2058, 0.1768, 0.8149), O at 2i (0.2265, 0.6818, 0.8008), O at 2i (0.2808, 0.27, 0.1644), O at 2i (0.3579, 0.8614, 0.2835) and O at 2i (0.4666, 0.2348, 0.4577).", "From the reference to the crystal, the crystal's sites move along the polarisation by Ca1 +0.65, Ca2 +0.46, La1 +0.38, La2 +0.33, Fe1 −1.07, Fe2 −1.54, Fe3 +0.49, Ga +0.42, O1 −0.58, O2 +0.17, O3 −0.45, O4 −0.62, O5 +0.01, O6 +0.52, O7 −0.07, O8 −0.33, O9 +0.20 and O10 +0.40 Å, measured from the mean of the O atoms. The largest shift in any direction is 1.79 Å, of Fe.", "Barrier to reversal: at most 289 meV per atom, at 53% of the way from the crystal to the reference. The points between the two are interpolated and not relaxed, so the hump may be far smaller or absent on a better path, and another route could be easier. Without the hump, the barrier would be the reference's own height.", "Ideal switching field: at most 394 MV/cm, from the path's steepest slope of the energy against the polarisation, with the whole crystal turning over at once. Real crystals switch at far lower fields, by moving the walls between domains, if they don't break down first.", "The path has a gap at every point that was calculated, and the reference's is 2.13 eV.", "Another reference, in space group P-1, lies 132 meV per atom above the crystal, so the polar well is at most that deep. It gives no polarisation, since its moments aren't the crystal's.", "The search found only far references, which take a large shear, or a shift of over 1.2 Å for some atom or 0.56 Å as a root mean square. A real crystal may well not switch by so long a route."]}, "run_times": {"this_property": ["The learned potential PET-OMat, screening of polarisation-switching paths (56 atoms, 3 paths): 45 s on 4 vCPUs (Intel Xeon).", "r²SCAN+U relaxation, 4 runs (56 atoms, 16 k-points, spin-polarised): from 51 s (2 steps) to 2.9 min (13 steps) on 16 vCPUs (Intel Xeon), summing to 7.0 min.", "r²SCAN+U single point, 2 runs (56 atoms, spin-polarised): 1.7 min (63 k-points) and 2.7 min (60 k-points) on 16 vCPUs (Intel Xeon).", "r²SCAN+U single point with band energies, 4 runs (56 atoms, spin-polarised): from 1.8 min (63 k-points, bands at 15 k-points) to 8.6 min (60 k-points, bands at 96 k-points) on 16 vCPUs, summing to 20 min.", "r²SCAN+U single point with Berry-phase polarisation, 12 runs (56 atoms, 45 k-points, spin-polarised): 91 s to 3.8 min each on 16 vCPUs (Intel Xeon), summing to 31 min.", "Together these used 17 vCPU-hours."]}}